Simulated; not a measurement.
{"formula": "Ge2SiS4", "space_group": "P2_1/c", "property": "point defect", "of": {"defect": "Ga on Ge's site", "site": ["Ge", "4e", 0.4754, 0.747, 0.9026]}, "method": {"name": "r²SCAN+rVV10 supercell at one k-point, searched from several starting structures in PBEsol, corrected for its size, and set against HSE06's band edges", "program": "VASP 6.6.1, with our DFT code for the band edges and the permittivity, and pydefect 0.10.1 for the correction"}, "notes": ["Charges from +1 to −1 were calculated, in a supercell of 56 atoms whose images lie 10.9 Å apart. There, at one mean-value k-point, away from Γ, VASP relaxed eleven defect structures with PBEsol, and then, with r²SCAN+rVV10, the best at each charge that the defect held. A relaxation stops, often at its first step in the second functional, once it is predicted to gain under 4 meV more in the first or 8 meV in the second, and that gain is counted. One that runs out of steps may have up to 50 meV left. The size correction (after Kumagai and Oba) uses a static permittivity of 11.1 to 12.5 by axis. Of two sites it is on the one that is lowest at a charge of −1, by 0.01 eV in PBEsol. Its other charges were started only there, and on another site its levels may differ.", "Only the nearest neighbours are listed, so longer bonds may be left out.", "The remaining notes are on the crystal's structure and ground state.", "The gap in r²SCAN+rVV10 is typically 20 to 30% too narrow, by our tests."], "caution": "Some of these results are doubtful; see the notes after them.", "structure": {"cell": {"a": 8.015, "b": 8.38, "c": 10.923, "beta": 117.37}, "sites": [["Ge", "4e", 0.0347, 0.1679, 0.2803], ["Ge", "4e", 0.4754, 0.747, 0.9026], ["Si", "4e", 0.1997, 0.7179, 0.5298], ["S", "4e", 0.0659, 0.1902, 0.6043], ["S", "4e", 0.1939, 0.6237, 0.7101], ["S", "4e", 0.2487, 0.5411, 0.4064], ["S", "4e", 0.4319, 0.6296, 0.0857]], "relaxed_in": "r²SCAN+rVV10", "starting_structure": "a guess, made by putting other elements into another crystal's structure, and relaxing or resizing it with learned potentials"}, "values": {"stable_charges": null, "transition_levels": null, "formation_energy_with_fermi_level_at_valence_band_top_eV": null, "formation_energy_with_fermi_level_in_mid_gap_eV": null}, "ground_state": {"method": "r²SCAN+rVV10", "program": "our DFT code", "energy_above_hull_meV_per_atom": 56, "magnetic_order": "none"}, "notes_on_the_results": {"notes": ["The band edges are HSE06's, by our DFT code, 3.0 eV apart. Aligned by the mean electrostatic potential, HSE06's valence-band top lies 0.28 eV below r²SCAN+rVV10's, and its conduction-band bottom 0.27 eV above r²SCAN+rVV10's, whose gap is 2.49 eV with the supercell's settings. Unless it is said below, a deep level stays put while those edges move, so its depth changes by that edge's shift.", "The defect's levels aren't settled, since at a charge of +1 the whole cell rearranged. Started from the same rearrangement, the perfect supercell gains nothing that matters in PBEsol, so the rearrangement is the defect's own, and reaches too far for this cell.", "The study goes on without counting those runs of the defect, so none of the numbers below is settled. As the Fermi level rises through the gap, the defect's charge goes from +1 to 0, then −1. (+1/0) lies 0.87 eV above the valence-band top and 2.18 eV below the conduction-band bottom. (0/−1) lies 1.29 eV above the valence-band top and 1.75 eV below the conduction-band bottom. A missing state could only deepen the acceptor level.", "At a charge of −1, it has 5 S at 2.71 to 3.21 Å, where Ge had 5 S at 2.39 to 3.33 Å, and lies 0.4 Å off the site. At a charge of 0, with one unpaired electron and 53% of the atoms' spin on one Ga, it has 3 S at 2.35 to 2.57 Å, where Ge had 3 S at 2.39 to 2.56 Å. At a charge of +1, it has 4 S at 2.23 to 2.51 Å, where Ge had 3 S at 2.39 to 2.56 Å, and lies 1.1 Å off the site.", "Formation energy, not settled: 1.13 eV with the Fermi level in mid-gap (0.49 eV at the valence-band top and −0.40 eV at the conduction-band bottom), under the conditions of growth that favour the defect most, with chemical potentials, counted from the elements at 0 K, of −1.14 eV for Ga and 0.00 eV for Ge, in equilibrium with elemental Ge, solid GeSiS₄ from Alexandria, solid Ga₂S₃ from the Materials Project and solid SiS₂ from the Materials Project. Where the energy is below zero, the defect would form until it had moved the Fermi level. These energies put the crystal 56 meV per atom above its competing phases of other formulas, so it is taken as level with them, which narrows the chemical potentials' range or fixes them.", "At a charge of 0 the defect can capture an electron from the conduction-band bottom, which frees 1.75 eV. Its luminescence isn't settled, since its levels aren't, so these numbers are only for information. The atoms then move, by 5.9 amu^½ Å in mass-weighted distance, and give 0.80 eV to phonons, so the emission peaks at 0.95 eV. Of that relaxation, 0.15 eV is the correction for the cell's size, mostly for the ions' polarisation beyond it. The motion and its forces are only those within the cell. By the forces that set off that motion, the phonons' mean energy is 28 meV, and so the Huang–Rhys factor is 29. That makes the band 0.35 eV wide at half its height in the cold, and 0.50 eV at 300 K. The two states' parabolas cross 0.28 eV up, which is the classical barrier to capture without light. Any error in HSE06's gap passes into these energies.", "At a charge of +1 at least one starting structure didn't settle, or rearranged the whole cell, and is left out.", "These further numbers aren't settled. Another state at a charge of +1 isn't counted, since the whole cell rearranged. If it is counted, then by r²SCAN+rVV10's own states, at +1, 0 and −1, (+1/0) lies 1.11 eV above the valence-band top."], "on_the_method": {"known_error": "Twenty donors' levels were 0.15 eV from measured ones on average, but the seven deeper than 0.1 eV were 0.4 off and the worst 1.4; formation energies were 0.5 eV off for Schottky and Frenkel pairs, nearly all in halides, and a like calculation of neutral oxygen vacancies was 0.8 eV off."}}, "run_times": {"this_property": ["Our DFT code, r²SCAN single point (28 atoms, 16 k-points): 12 s on 4 vCPUs (AMD EPYC).", "Our DFT code, r²SCAN single point (28 atoms, 60 k-points): 12 s on 16 vCPUs (AMD EPYC).", "Our DFT code, r²SCAN single point with band energies, 3 runs (28 atoms, 16 k-points): from 14 s (bands at 34 k-points) to 20 s (bands at 50 k-points) on 16 vCPUs (AMD EPYC), summing to 51 s.", "Our DFT code, HSE06 single point with band energies (28 atoms, 20 k-points, bands at 3 k-points): 3.9 min on 32 vCPUs (AMD EPYC).", "Our DFT code, r²SCAN single point with band energies (28 atoms, 30 k-points, bands at 4 k-points): 8 s on 16 vCPUs (AMD EPYC).", "Our DFT code, r²SCAN DFPT Γ-point phonons, permittivity and Born charges with their ground state (28 atoms, 24 k-points, further k-points of its own for the field's response): 1.9 min on 16 vCPUs (AMD EPYC).", "pydefect, finite-size charge corrections, 13 runs: 2 s each on 4 vCPUs (AMD EPYC), summing to 26 s.", "Its runs, timed or not, include those on the perfect crystal, and any on an element, but not those behind its hull of competing phases."]}}